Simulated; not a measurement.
{"formula": "RbPaS3", "space_group": "Pm-3m", "property": "point defect", "of": {"defect": "Ho on Pa's site"}, "method": {"name": "r²SCAN+rVV10 supercell at one k-point, searched from several starting structures in PBEsol, corrected for its size, and set against HSE06's band edges, with the 4f electrons of Ho held in the core, as many as Ho³⁺ has", "program": "VASP 6.6.1, with our DFT code for the band edges and the permittivity, and pydefect 0.10.1 for the correction", "known_error": "This sort of defect wasn't checked systematically, but donors' levels deeper than 0.1 eV were 0.4 eV from measured ones on average, and anion vacancies' 0.6 eV; any level at which the 4f shell of Ho gains or loses an electron is missing, and so is any charge that needs one; formation energies were 0.5 eV off for Schottky and Frenkel pairs, nearly all in halides, and a like calculation of neutral oxygen vacancies was 0.8 eV off."}, "notes": ["Charges from 0 to −2 were calculated, in a supercell of 50 atoms whose images lie 11.7 Å apart. There, at one mean-value k-point, away from Γ, VASP relaxed eleven defect structures with PBEsol, and then, with r²SCAN+rVV10, the best at each charge that the defect held. A relaxation stops, often at its first step in the second functional, once it is predicted to gain under 4 meV more in the first or 8 meV in the second, and that gain is counted. One that runs out of steps may have up to 50 meV left. The size correction (after Kumagai and Oba) uses a static permittivity of 26.", "This Ho has no valence electron left to give once the defect's charge is −2, so at 0 the further holes are on the host's atoms. Only the nearest neighbours are listed, so longer bonds may be left out.", "The remaining notes are on the crystal's structure and ground state.", "Few compounds of Pa have been made, so a missing competing phase is likelier than usual.", "The gap in r²SCAN+rVV10 is typically 20 to 30% too narrow, by our tests.", "With spin–orbit coupling a gap in r²SCAN+rVV10 is usually too narrow, so it needn't be nearer the real one than the gap without."], "caution": "Some of these results are doubtful; see the notes after them.", "structure": {"cell": {"a": 5.238}, "sites": [["Rb", "1a", 0, 0, 0], ["Pa", "1b", 0.5, 0.5, 0.5], ["S", "3c", 0, 0.5, 0.5]], "relaxed_in": "r²SCAN+rVV10", "starting_structure": "a calculated one from the Open Quantum Materials Database"}, "values": {"host_band_gap_eV": 2.12, "stable_charges": null, "transition_levels": [{"charges": "-1/-2", "above_valence_band_eV": null, "below_conduction_band_eV": null}], "formation_energy_with_fermi_level_at_valence_band_top_eV": {"-1": null, "-2": 2.32}, "formation_energy_with_fermi_level_in_mid_gap_eV": 0.19, "growth_for_these_energies": {"favours_the_defect": "most", "chemical_potentials_from_elements_at_0_K_eV": {"Ho": -6.08, "Pa": -6.35}, "in_equilibrium_with": ["solid Rb₃PaS₈ (structure by analogy)", "solid HoS₂ (structure by analogy)", "solid RbHoS₂ from the Materials Project"]}}, "ground_state": {"method": "r²SCAN+rVV10", "program": "our DFT code", "energy_above_hull_meV_per_atom": 0, "magnetic_order": "none"}, "notes_on_the_results": {"notes": ["Aligned by the mean electrostatic potential, HSE06's valence-band top lies 0.27 eV below r²SCAN+rVV10's, and its conduction-band bottom 0.33 eV above r²SCAN+rVV10's, whose gap is 1.52 eV with the supercell's settings. These values leave out spin–orbit coupling, which narrows the ground state's gap by 0.28 eV. Unless it is said below, a deep level stays put while those edges move, so its depth changes by that edge's shift.", "The level (−1/−2) isn't settled: at a charge of −1, the search for a trapped hole found only one that has at most a quarter of its orbital on any one atom, and whose depth this method can't give. Whatever that state's energy, the charges 0 and −2 cross 0.24 eV above the valence-band top and 1.88 eV below the conduction-band bottom.", "At a charge of −2, it has 6 S at 2.67 Å, where Pa had 6 S at 2.62 Å. At a charge of 0, it has 6 S at 2.60 to 2.72 Å, where Pa had 6 S at 2.62 Å, and 2 S atoms have moved 0.9 Å off their sites, and two S have formed a bond of 2.11 Å.", "The 4f electrons of Ho are held in the core, so any band edge, level or trapping that they would bring is left out. Much of the conduction-band bottom lies on Pa, whose 5f levels r²SCAN+rVV10 misplaces, so the defect's levels are less sure than usual. No run was made at a positive charge, since the search stops where PBEsol shows no level of the defect's own for more holes, so such a state isn't ruled out.", "These further numbers aren't settled. A state at a charge of −1 isn't counted, since a carrier might trap itself more deeply. If it is counted, then by r²SCAN+rVV10's own states, at 0, −1 and −2, the metastable (−1/−2) lies 0.04 eV above the valence-band top. A carrier in a wide orbital is counted from its band edge there, and moves with it from r²SCAN to HSE06. The energy of a hole in a wide orbital depends on the cell. At its one k-point, the perfect crystal's highest filled level lies 0.10 eV below the valence-band top. At a charge of −1 the search for a trapped hole found one that is bound by 0.21 eV, but only 22% of it lies on its leading atom. The distortion that traps the hole costs 0.34 eV, so that its light would peak at 1.57 eV.", "Whether a charge more positive than −1 is stable isn't known, since that turns on an energy that this method can't give.", "These numbers aren't settled, and are only for information. The charges that came out stable are 0 and −2. With the Fermi level at the valence-band top, the formation energy came out at 1.83 eV at a charge of 0 and 2.25 eV or less at −1. A bound isn't a run's energy, but that of the next charge with a weakly bound carrier added. Counted from the valence-band top, the runs put the level (0/−2) at 0.24 eV.", "With the Fermi level less than 0.97 eV below the conduction-band bottom its energy is below zero, so it would form until it had pushed the Fermi level back."]}, "run_times": {"this_property": ["Our DFT code, r²SCAN single point, 2 runs (5 atoms): 4 s (54 k-points) and 6 s (256 k-points) on 4 vCPUs (AMD EPYC).", "Our DFT code, r²SCAN single point with band energies, 3 runs (5 atoms): from 4 s (54 k-points, bands at 9 k-points) to 6 s (128 k-points, bands at 4 k-points) on 4 vCPUs, summing to 16 s.", "Our DFT code, HSE06 single point (5 atoms, 54 k-points): 8 s on 16 vCPUs (Intel Xeon).", "Our DFT code, r²SCAN DFPT Γ-point phonons, permittivity and Born charges with their ground state (5 atoms, 5×5×5 k-mesh, 6×6×6 k-mesh for the field's response in a reduced basis, 10×10×10 k-mesh for the sum of the electric susceptibility): 2.3 min on 4 vCPUs (Intel Xeon).", "pydefect, finite-size charge corrections, 13 runs: 1 to 4 s each on 4 vCPUs (AMD EPYC), summing to 29 s.", "Its runs, timed or not, include those on the perfect crystal, and any on an element, but not those behind its hull of competing phases."]}}